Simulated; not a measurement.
{"formula": "Ti2InC", "space_group": "P6_3/mmc", "property": "the optical frequencies, with the atoms that move in each", "method": {"name": "lattice dynamics at Γ, starting from the crystal as relaxed in LAK", "program": "VASP 6.6.1", "run_in": "LAK", "as_run": ["VASP calculated the vibrations at Γ from displacements in LAK, for the relaxed crystal."], "in_general": "The harmonic frequencies at the zone centre of the primitive cell are calculated in the ground state's own method and magnetic order, for a metal or an insulator. They leave out the longitudinal shift, anharmonicity and the rest of the zone, so they can't show that a crystal is stable. Against 15 or more crystals' measurements, r²SCAN's and HSE06's highest frequency was typically 2 or 3% off, more if soft. Our DFT code gives the force constants, or VASP the forces on displaced atoms, from which our own scripts take them. The scripts impose the crystal's symmetry and the acoustic sum rule, and find the modes."}, "notes": ["VASP calculated the vibrations at Γ from displacements in LAK, for the relaxed crystal."], "structure": {"cell": {"a": 3.159, "c": 14.327}, "sites": [["Ti", "4f", "1/3", "2/3", 0.5778], ["In", "2c", "1/3", "2/3", 0.25], ["C", "2a", 0, 0, 0]], "relaxed_in": "LAK", "starting_structure": "a calculated one from the Materials Project"}, "values": {"lowest_optical_vibration_at_Γ_in_cm⁻¹": 66, "highest_vibration_at_Γ_without_the_longitudinal_shift_in_cm⁻¹": 632}, "notes_on_the_results": {"notes": ["Optical vibrations at Γ in cm⁻¹, each with the element that has the largest share of its kinetic energy: 66 (×2, 100% In), 86 (×2, 89% Ti), 97 (×2, 48% In), 127 (98% In), 146 (90% Ti), 194 (48% In), 262 (×2, 100% Ti), 266 (×2, 100% Ti), 368 (100% Ti), 379 (98% Ti), 568 (90% C), 578 (90% C), 631 (×2, 89% C), 632 (×2, 89% C).", "Each element's frequency in cm⁻¹, if one of its atoms moved in every primitive cell, all in step, with the other atoms held, as a root mean square over sites and directions: Ti 266, In 96 and C 580. That leaves out the forces between an atom and its own copies, the nearest 3.2 Å away, so an atom that moved alone could be far faster. The root mean square of all the frequencies at Γ, with the three acoustic ones as zero, is 349 cm⁻¹."]}, "run_times": {"this_calculation": ["VASP, LAK forces in one displaced cell for Γ phonons, 8 runs (8 atoms, 1,024 k-points): 5.4 to 15 min each on 16 vCPUs, summing to 86 min."]}}